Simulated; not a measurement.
{"formula": "CuWO4", "space_group": "P-1", "property": "refractive index and optical absorption", "method": {"name": "r²SCAN by independent particles, moved to HSE06's gap, without excitons, local fields, phonons or spin–orbit coupling", "program": "dft", "known_error": "We have no test on magnets, and in our tests on 54 other crystals with direct gaps over 1.2 eV, it missed the refractive index measured below the gap by 3% on average."}, "notes": ["The onsets share the error of HSE06's gap. In our tests on nine magnetic oxides of copper, HSE06's gap was always wider than the measured one, by 1.4 eV on average.", "The remaining notes are on the crystal's structure and ground state.", "A crystal with this formula and space group has been made, but this one began from another, predicted structure, and needn't have the same arrangement of atoms.", "r²SCAN can choose the wrong magnetic order, or give one to a crystal that really has none."], "caution": "Some of these results are doubtful; see the notes after them.", "structure": {"cell": {"a": 4.912, "b": 5.89, "c": 6.534, "alpha": 74.04, "beta": 91.72, "gamma": 70.98}, "sites": [["Cu", "2i", 0.1516, 0.2895, 0.1913], ["W", "2i", 0.3284, 0.3462, 0.6414], ["O", "2i", 0.0522, 0.2828, 0.4793], ["O", "2i", 0.1513, 0.3783, 0.8838], ["O", "2i", 0.4145, 0.957, 0.2545], ["O", "2i", 0.4515, 0.4478, 0.3432]], "relaxed_in": "r²SCAN", "starting_structure": "a calculated one from the Alexandria database"}, "values": {"refractive_index_at_long_wavelengths": 2.01, "electronic_permittivity": 4.03, "refractive_index_at_589_nm": 2.06, "refractive_index_at_589_nm_by_polarisation": {"at 23° from a": 1.96, "at 55° from c": 2.09, "at 35° from c": 2.14}, "birefringence_at_long_wavelengths": 0.152, "birefringence_at_589_nm": 0.178, "abbe_number": 24, "onset_of_direct_absorption_at_1_per_μm_eV": 3.93, "onset_above_band_gap_eV": 0.03, "onset_of_direct_absorption_at_10_per_μm_eV": 4.01, "direct_absorption_at_589_nm_per_μm": 0, "efficiency_of_an_ideal_solar_cell_0.5_μm_thick_by_direct_absorption_percent": 0.1}, "ground_state": {"method": "r²SCAN", "program": "dft", "energy_above_hull_meV_per_atom": 45, "magnetic_order": "antiferromagnetic"}, "notes_on_the_results": {"notes": ["Every transition is moved up by 2.22 eV, which makes the least direct gap 3.93 eV, as in HSE06. The band gap in HSE06 is 3.91 eV, and without phonons nothing is absorbed between the two.", "The transition across r²SCAN's least direct gap is forbidden or nearly so: its Kane energy 2|p|²/m is under 0.01 eV. No transition at that point up to 3.0 eV higher has a mean Kane energy of 1 eV. But absorption is strong just above that gap, so the transition across the least direct gap doesn't describe the edge.", "The polarisations' onsets lie close together: their spread, from where one reaches 1 per μm to where all do, is 0.03 eV.", "Up to 11 eV, the mean ε₂, smoothed by 0.1 eV, has peaks of 1.6 at 4.2 eV, 1.4 at 4.7 eV, 5.1 at 7.0 eV and 4.9 at 7.8 eV.", "The shift exceeds the gap that it corrects, so the strength of the absorption near the edge is uncertain. Where that absorption is strong, the index is uncertain too, even at long wavelengths. In a magnet one shift for all transitions is crude, and those within an ion's own shell, which colour many such crystals, are missing. If p, d or f levels of W form a band edge, spin–orbit coupling mixes them, which can brighten a weak or forbidden transition, though not one that parity forbids.", "The remaining notes are on the crystal's structure and ground state.", "Another structure of this formula, a measured one (COD 2101692) in space group P-1 too but with its atoms arranged differently, lies 40 meV per atom below the crystal.", "Without a U, the gap in r²SCAN of a compound with moments on an open d shell can be several times too narrow."]}, "run_times": {"this_property": ["HSE06 single point with band energies (24 atoms, 24 k-points, bands at 7 k-points, spin-polarised): 82 s on 16 vCPUs (AMD EPYC).", "r²SCAN single point with independent-particle optics, 2 runs (24 atoms, 144 k-points, spin-polarised): 89 s (1 k-point for the optics, 55 empty bands) and 28 min (93 empty bands, k·p interpolation between the k-points) on 16 vCPUs (AMD EPYC).", "Together these used 8.3 vCPU-hours."]}}